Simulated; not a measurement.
{"formula": "Hf4Co2In3Ga2", "space_group": "P2/m", "property": "altermagnetism and spin splitting", "method": {"name": "r²SCAN", "program": "dft", "known_error": "Its classing of a given order agreed with a second analysis for all 137 antiferromagnets in our tests, so it is as sure as the calculated order and structure."}, "notes": ["In the calculated order, spins are opposed in all of the Co–Co pairs at 2.62 Å and in none at 3.19 Å. The real crystal's pattern can be another.", "The values leave out spin–orbit coupling.", "The remaining notes are on the crystal's structure and ground state.", "r²SCAN puts the magnetic metals Cr, Fe and Co too low in energy beside many of their compounds, so one that has been made can seem unstable, most of all where that element is among its competing phases.", "r²SCAN can give a metal moments that are too large, or that the real one lacks, and can choose the wrong order."], "values": {"is_altermagnet": false, "largest_spin_moment_within_a_sphere_μB": 0.88}, "structure": {"cell": {"a": 7.337, "b": 3.194, "c": 8.757, "beta": 92.41}, "sites": [["Hf", "2m", 0.2993, 0, 0.5722], ["Hf", "2m", 0.332, 0, 0.1366], ["Co", "2n", 0.4282, 0.5, 0.3605], ["In", "1b", 0, 0.5, 0], ["In", "2n", 0.0494, 0.5, 0.332], ["Ga", "2n", 0.3451, 0.5, 0.8563]], "relaxed_in": "r²SCAN", "starting_structure": "a calculated one, made by putting other elements into a structure from the Materials Project or the Crystallography Open Database and relaxing it with the learned potential PET-OMat"}, "ground_state": {"method": "r²SCAN", "program": "dft", "energy_above_hull_meV_per_atom": 33, "magnetic_order": "antiferromagnetic"}, "notes_on_the_results": {"notes": ["It isn't an altermagnet, since a translation takes one spin's atoms to the other's, which makes the two spins' bands the same at every k-point. None of the orders that were searched is one."]}}